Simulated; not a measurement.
{"formula": "MnO(SO4)", "space_group": "P-1", "property": "magnetic ground state among collinear orders", "method": {"name": "r²SCAN+U (U = 1.7 eV on Mn)", "program": "dft", "known_error": "On oxides and halides with a U in our tests, it told rightly whether a magnet has a net moment or is an antiferromagnet in 158 of 184, missed measured ordered moments by 0.3 μB on average, and gave an order to 10 of 11 that really have none. Its competing phases and elements may have used any of our builds. Put on one zero, their energies agreed within 0.13 meV per atom in nine of ten, but about one magnetic run in fifty ended in another state."}, "notes": ["The moments are spins alone, and a site's is that within a sphere whose radius is about 0.4 of its atom's shortest bond.", "A label such as Mn1 counts that element's sites, in the structure's order.", "In our tests on oxides, the gap in r²SCAN with a U missed measured ones by 0.5 eV on average, and was about as often too wide as too narrow."], "caution": "Some of these results are doubtful; see the notes after them.", "values": {"magnetic_order": "antiferromagnetic", "kind_of_order_is_decided_in_this_method": true, "net_moment_μB_per_formula_unit": 0.0, "site_moments_μB": {"Mn1": [3.04, -3.04], "Mn2": [2.58, -2.58], "O1": [0.29, -0.29], "O3": [0.03, -0.03]}, "list_of_orders": [{"order": "the ground state's order (spins opposed in none of the Mn1–Mn2 pairs at 3.38 Å, none of the Mn1–Mn1 pairs at 5.01 Å and all at 5.39 Å)", "energy_meV_per_magnetic_atom": -1.7}, {"order": "parallel spins", "energy_meV_per_magnetic_atom": 0}, {"order": "spins opposed in none of the Mn1–Mn2 pairs at 3.38 Å, all of the Mn1–Mn1 pairs at 5.01 Å and all at 5.39 Å", "energy_meV_per_magnetic_atom": 2.8}, {"order": "spins opposed in all of the Mn1–Mn2 pairs at 3.38 Å, none of the Mn1–Mn1 pairs at 5.01 Å and none at 5.39 Å", "energy_meV_per_magnetic_atom": 135}]}, "structure": {"cell": {"a": 5.01, "b": 5.39, "c": 6.753, "alpha": 106.34, "beta": 105, "gamma": 99.9}, "sites": [["Mn", "1a", 0, 0, 0], ["Mn", "1b", 0, 0, 0.5], ["S", "2i", 0.339, 0.6778, 0.2546], ["O", "2i", 0.0933, 0.9345, 0.7567], ["O", "2i", 0.1199, 0.6891, 0.3699], ["O", "2i", 0.2916, 0.4016, 0.1214], ["O", "2i", 0.3251, 0.8582, 0.127], ["O", "2i", 0.3739, 0.2321, 0.5716]], "relaxed_in": "r²SCAN+U (U = 1.7 eV on Mn)", "starting_structure": "a calculated one from the Materials Project"}, "ground_state": {"method": "r²SCAN+U", "program": "dft", "energy_above_hull_meV_per_atom": 94}, "notes_on_the_results": {"notes": ["By their coarse meshes of k-points, the list's energies can be several meV off.", "Spins are parallel out to 5.27 Å, and opposed in all of the Mn1–Mn1 pairs at 5.39 Å and in all of the Mn2–Mn2 pairs at 5.39 Å. The spins form alternating (010) layers, 5.0 Å apart.", "This is the lowest state found from 20 collinear starts. The list's distances and energies, per Mn, are from rougher runs with fewer k-points, on the structure relaxed from parallel spins. With the full k-points, and relaxed only where that promised a gain, this state lies 1.7 meV per Mn below parallel spins. Relaxing this order promised next to no gain, so its structure is the one to which the parallel start relaxed. The list leaves out further states, from +2.8 up. In the list, the state at +135 is a metal.", "The electrons with a U may settle in several states, and this is the lowest that a search found in this cell."]}}